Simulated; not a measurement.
{"formula": "Pr3IrO7", "space_group": "Cmcm", "property": "phonon spectrum", "method": {"name": "harmonic phonons by finite displacements in r²SCAN", "program": "Our DFT code for the forces and phonopy 4.13 for the interpolation, with our own scripts for the force constants and sums", "known_error": "In our tests of r²SCAN, 11 of 136 crystals with a measured structure had an imaginary mode, and in 7 crystals whose lowest mode was at 20i to 73i cm⁻¹, VASP's lay within 9 cm⁻¹ of it."}, "notes": ["The force constants are from frozen waves at 8 distinct wavevectors, on a superlattice that is at least 13 Å across.", "Its magnetic state has less symmetry than its space group, as has any distortion that comes with it, which can split modes, and where it makes two kinds of one named point, the softer is listed.", "The zone's boundary is listed only where a wave doubles the cell.", "The dispersion's lines are in the reciprocal axes of the conventional cell, and run from Γ up to the wave that doubles the primitive cell. A point with * is interpolated, which is least sure for the lowest branches, and can make a real mode imaginary. The moments make some equivalent directions unlike. Each line is only one of those, and its indices don't say which. Without the LO–TO splitting, its longitudinal modes may be too low at ζ = 0, and any interpolated point is less sure.", "A negative frequency is an imaginary one.", "Wavevectors q are in the reciprocal axes of the conventional cell.", "Our tests of these vibrations against measurement had no crystal with a partly filled 4f shell in the core.", "The values leave out spin–orbit coupling.", "The remaining notes are on the crystal's structure and ground state.", "A real form can lie above another if it is made at high pressure or temperature. DFT can also misrank two forms, as r²SCAN puts rutile above anatase, and hcp Co above bcc.", "Pr is calculated as trivalent, with its 4f electrons held in the core, so their moment and levels are left out. Its PAW file is pslibrary's, regenerated with an added f projector that was set by agreement with VASP.", "Pr's filled 4f level can really lie above the anions' bands, and narrow the gap greatly.", "The ground state's values with spin–orbit coupling are our DFT code's without it, plus the changes that VASP finds in r²SCAN, since our DFT code can't add it with our PAW files that hold 4f electrons in the core.", "The magnetic orders were compared without spin–orbit coupling, which is strong on Ir, and can change which is lowest.", "r²SCAN can choose the wrong magnetic order, or give one to a crystal that really has none."], "caution": "Some of these results are doubtful; see the notes after them.", "structure": {"cell": {"a": 11.129, "b": 7.445, "c": 7.567}, "sites": [["Pr", "4a", 0, 0, 0], ["Pr", "8g", 0.2204, 0.3112, 0.25], ["Ir", "4b", 0, 0.5, 0], ["O", "4c", 0, 0.4098, 0.25], ["O", "8g", 0.131, 0.0278, 0.25], ["O", "16h", 0.1254, 0.3184, 0.541]], "relaxed_in": "r²SCAN", "starting_structure": "a calculated one from the Materials Project"}, "values": {"has_imaginary_modes": true, "most_imaginary_frequency_cm-1": -374, "most_imaginary_at": "q = (1/2, 1/2, 0)", "highest_frequency_cm-1": 668, "optical_frequencies_at_gamma_cm-1": [-316, -57, -45, 62, 82, 91, 92, 101, 108, 108, 116, 118, 125, 127, 136, 144, 151, 163, 165, 179, 189, 195, 207, 215, 248, 267, 276, 282, 289, 295, 296, 311, 320, 330, 345, 360, 363, 368, 368, 379, 382, 383, 389, 395, 403, 418, 433, 449, 451, 453, 470, 499, 504, 509, 517, 540, 554, 563, 577, 592, 610, 639, 668], "frequencies_at_zone_boundary_cm-1": {"q = (1/2, 1/2, 0)": [-374, -119, -20, 38, 51, 63, 65, 72, 73, 102, 106, 109, 112, 113, 114, 127, 131, 133, 139, 141, 162, 169, 176, 179, 188, 205, 222, 262, 266, 280, 282, 295, 296, 301, 302, 322, 336, 342, 343, 364, 371, 383, 388, 390, 393, 395, 407, 410, 412, 421, 438, 443, 458, 476, 498, 499, 520, 538, 549, 567, 570, 592, 592, 633, 638, 656], "q = (1, 0, 0)": [-317, -281, -59, -44, 74, 81, 81, 82, 88, 88, 89, 96, 105, 109, 111, 115, 130, 131, 144, 145, 146, 154, 158, 184, 184, 184, 204, 241, 274, 274, 277, 285, 289, 292, 294, 294, 296, 330, 361, 366, 372, 378, 379, 391, 394, 394, 406, 415, 416, 435, 440, 448, 470, 489, 506, 510, 513, 548, 559, 565, 588, 593, 601, 635, 637, 654], "q = (1, 0, 1/2)": [-228, -228, -50, -50, 73, 73, 89, 89, 92, 92, 102, 102, 111, 111, 121, 121, 135, 135, 136, 136, 169, 169, 173, 173, 174, 174, 211, 211, 267, 267, 281, 281, 290, 290, 305, 305, 330, 330, 361, 361, 374, 374, 383, 383, 410, 410, 418, 418, 437, 437, 439, 439, 468, 468, 477, 477, 530, 530, 590, 590, 602, 602, 616, 616, 633, 633], "q = (1/2, 1/2, 1/2)": [-193, -193, 26, 26, 66, 66, 89, 89, 92, 92, 103, 103, 119, 119, 130, 130, 141, 141, 150, 150, 164, 164, 171, 171, 190, 190, 235, 235, 274, 274, 285, 285, 296, 296, 311, 311, 333, 333, 366, 366, 380, 380, 389, 389, 401, 401, 406, 406, 432, 432, 440, 440, 457, 457, 494, 494, 525, 525, 549, 549, 610, 610, 613, 613, 634, 634], "q = (0, 0, 1/2)": [-106, -106, -50, -50, 57, 57, 72, 72, 94, 94, 110, 110, 119, 119, 138, 138, 140, 140, 154, 154, 161, 161, 174, 174, 204, 204, 234, 234, 272, 272, 291, 291, 295, 295, 318, 318, 333, 333, 369, 369, 371, 371, 381, 381, 387, 387, 416, 416, 427, 427, 443, 443, 462, 462, 510, 510, 512, 512, 528, 528, 567, 567, 618, 618, 642, 642]}, "dispersion_cm-1": {"(ζ, 0, 0)": {"ζ = 0": [-316, -57, -45, 0, 0, 0, 62, 81, 91, 92, 101, 108, 108, 116, 118, 125, 127, 136, 144, 151, 163, 165, 179, 189, 195, 207, 215, 248, 267, 276, 282, 289, 295, 296, 311, 320, 329, 345, 360, 363, 368, 368, 379, 382, 383, 389, 395, 403, 418, 433, 449, 451, 453, 470, 499, 504, 509, 517, 540, 554, 563, 577, 592, 610, 639, 668], "ζ = 1/2*": [-317, -169, -58, -46, 46, 60, 79, 84, 85, 85, 95, 103, 106, 112, 113, 117, 135, 141, 144, 150, 165, 169, 173, 177, 186, 206, 208, 230, 256, 277, 279, 280, 287, 296, 298, 309, 318, 342, 355, 362, 367, 374, 379, 382, 386, 390, 401, 415, 422, 433, 442, 445, 462, 490, 498, 501, 526, 528, 537, 551, 579, 592, 604, 621, 638, 663], "ζ = 2/3*": [-317, -228, -58, -45, 59, 64, 82, 82, 86, 93, 97, 100, 105, 113, 113, 114, 132, 134, 138, 147, 157, 158, 172, 176, 181, 197, 205, 236, 262, 276, 280, 285, 286, 295, 296, 303, 305, 336, 362, 366, 366, 377, 378, 387, 387, 391, 403, 418, 420, 434, 442, 443, 466, 490, 502, 503, 521, 539, 549, 555, 589, 593, 598, 629, 637, 659], "ζ = 1": [-317, -281, -59, -44, 74, 81, 81, 82, 88, 88, 89, 96, 105, 109, 111, 115, 130, 131, 144, 145, 146, 154, 158, 184, 184, 184, 204, 241, 274, 274, 277, 285, 289, 292, 294, 294, 296, 330, 361, 366, 372, 378, 379, 391, 394, 394, 406, 415, 416, 435, 440, 448, 470, 489, 506, 510, 513, 548, 559, 565, 588, 593, 601, 635, 637, 654]}, "(0, ζ, 0)": {"ζ = 0": [-316, -57, -45, 0, 0, 0, 62, 81, 91, 92, 101, 108, 108, 116, 118, 125, 127, 136, 144, 151, 163, 165, 179, 189, 195, 207, 215, 248, 267, 276, 282, 289, 295, 296, 311, 320, 329, 345, 360, 363, 368, 368, 379, 382, 383, 389, 395, 403, 418, 433, 449, 451, 453, 470, 499, 504, 509, 517, 540, 554, 563, 577, 592, 610, 639, 668], "ζ = 1/2*": [-368, -120, -21, 40, 42, 55, 55, 91, 92, 93, 100, 104, 111, 114, 115, 127, 129, 141, 149, 153, 157, 158, 163, 177, 186, 201, 225, 265, 271, 274, 283, 284, 289, 305, 310, 313, 336, 347, 364, 364, 368, 371, 385, 388, 388, 396, 405, 416, 416, 428, 432, 442, 458, 469, 485, 518, 537, 540, 545, 551, 583, 591, 599, 632, 638, 648], "ζ = 1": [-317, -281, -59, -44, 74, 81, 81, 82, 88, 88, 89, 96, 105, 109, 111, 115, 130, 131, 144, 145, 146, 154, 158, 184, 184, 184, 204, 241, 274, 274, 277, 285, 289, 292, 294, 294, 296, 330, 361, 366, 372, 378, 379, 391, 394, 394, 406, 415, 416, 435, 440, 448, 470, 489, 506, 510, 513, 548, 559, 565, 588, 593, 601, 635, 637, 654]}, "(0, 0, ζ)": {"ζ = 0": [-316, -57, -45, 0, 0, 0, 62, 81, 91, 92, 101, 108, 108, 116, 118, 125, 127, 136, 144, 151, 163, 165, 179, 189, 195, 207, 215, 248, 267, 276, 282, 289, 295, 296, 311, 320, 329, 345, 360, 363, 368, 368, 379, 382, 383, 389, 395, 403, 418, 433, 449, 451, 453, 470, 499, 504, 509, 517, 540, 554, 563, 577, 592, 610, 639, 668], "ζ = 1/4*": [-244, -55, -46, 28, 33, 37, 60, 83, 90, 99, 102, 106, 115, 117, 126, 128, 140, 140, 148, 151, 154, 162, 186, 191, 195, 195, 212, 249, 269, 278, 286, 290, 292, 311, 318, 322, 325, 341, 346, 362, 370, 370, 373, 382, 393, 400, 405, 412, 416, 422, 439, 451, 451, 491, 496, 501, 508, 518, 533, 544, 564, 574, 601, 620, 635, 660], "ζ = 1/2": [-106, -106, -50, -50, 57, 57, 72, 72, 94, 94, 110, 110, 119, 119, 138, 138, 140, 140, 154, 154, 161, 161, 174, 174, 204, 204, 234, 234, 272, 272, 291, 291, 295, 295, 318, 318, 333, 333, 369, 369, 371, 371, 381, 381, 387, 387, 416, 416, 427, 427, 443, 443, 462, 462, 510, 510, 512, 512, 528, 528, 567, 567, 618, 618, 642, 642]}}, "density_of_states": {"bin_width_cm-1": 40, "percent_of_modes": [1, 4, 11, 9, 7, 3, 4, 9, 5, 10, 8, 5, 4, 4, 4, 5, 1], "percent_imaginary": 5.1}, "mean_frequency_cm-1": null, "zero_point_energy_meV_per_atom": null, "vibrational_entropy_J_per_K_mol_atoms": null, "isochoric_heat_capacity_J_per_K_mol_atoms": null}, "ground_state": {"method": "r²SCAN", "program": "our DFT code", "energy_above_hull_meV_per_atom": 6, "magnetic_order_without_4f_moments": "antiferromagnetic"}, "notes_on_the_results": {"notes": ["With so small a gap the electrons are smeared by 0.15 eV, as a metal's are, which can put some of them across it.", "The band gap in r²SCAN is too small for Born charges, so the LO–TO splitting is left out near Γ, and the top of each band of modes may be too low. So may the highest frequency, and any gap between the bands may be too wide or not be real.", "There are imaginary modes at 8 of the 8 wavevectors that were calculated. The lowest calculated mode is 374i cm⁻¹ at q = (1/2, 1/2, 0). It has 91% of its kinetic energy on O. O moves furthest. So the crystal, as calculated, would distort at 0 K.", "The sums over the modes don't count as values, since they need every mode to be real. With every imaginary mode, which is 5.1% of all, taken as a real one of the same size, the sums over the zone give a mean frequency of 304 cm⁻¹, a zero-point energy of 56.5 meV per atom, and at 298 K an entropy of 23.7 and a heat capacity of 20.3 J/(K·mol of atoms).", "In a magnet with a gap, an imaginary mode of over half the spectrum's highest frequency may mean that the electrons' calculated state is itself unstable, or nearly so, to another order of charges or orbitals. Its size may then be far off, and it needn't show that the real crystal distorts.", "The forces are those of its calculated antiferromagnetic order at 0 K.", "The remaining notes are on the crystal's structure and ground state.", "The crystal lies 6 meV per atom above another structure of this formula, one built by analogy with a form of Pr₃MoO₇, in space group P2_12_12_1.", "The ground state's band edges weren't searched for again with spin–orbit coupling, so its gap with that may be too wide.", "Without a U, the gap in r²SCAN of a compound with moments on an open d shell can be several times too narrow.", "By the formula's charges, its Ir has four 5d electrons, and in an octahedron spin–orbit coupling usually leaves such an ion with no moment (J = 0). So the real crystal may well have no moments on Ir, and no order of them. In our tests K₂OsBr₆ and Ba₂YIrO₆ kept their moments even with the coupling, though both are really non-magnetic (Warzanowski et al., doi:10.1103/PhysRevB.108.125120, 2023; and Hammerath et al., arXiv:1707.06027, 2017)."]}, "run_times": {"this_property": ["Our DFT code, r²SCAN single point, 176 runs (spin-polarised): from 86 s (44 atoms, 64 k-points) to 10 min (88 atoms, 32 k-points) on 16 vCPUs, summing to 13 h.", "phonopy, phonon spectrum and thermal properties from given force constants (22 atoms): 3 s on 4 vCPUs (AMD EPYC).", "phonopy, phonon density of states from given force constants (22 atoms): 3 s on 4 vCPUs (AMD EPYC).", "phonopy, phonon dispersion from given force constants (22 atoms): 1 s on 4 vCPUs (AMD EPYC).", "Together these used 205 vCPU-hours."]}}